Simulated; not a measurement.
{"formula": "Pb4AtBr7", "space_group": "P3m1", "property": "refractive index and optical absorption", "method": {"name": "r²SCAN+rVV10 by independent particles, moved to HSE06's gap, without excitons, local fields, phonons or spin–orbit coupling", "program": "dft", "known_error": "In our test on PbTe, whose gap spin–orbit coupling nearly closes, this method falsely made it a solar cell of 28% efficiency."}, "notes": ["Local fields would lower the index and the absorption most for light polarised perpendicular to its layers. In our tests on four layered semiconductors, that index less the one within the layers was 0.2 to 0.6 too high, so a large birefringence may be half the real one, and a small one many times too small or of the wrong sign. If p, d or f levels of Pb and At form a band edge, spin–orbit coupling mixes them, which can brighten a weak or forbidden transition, though not one that parity forbids, and can shrink the spread between polarisations.", "The onsets share the error of HSE06's gap. In our tests on ten halides of Tl or Pb, HSE06 without spin–orbit coupling missed the measured gap by 0.3 eV on average, either way.", "In our tests on five halides of Tl or Pb, HSE06's gap with the coupling was 0.4 to 1.0 eV narrower than the measured one.", "Coordinates of k are in the reciprocal axes of the conventional cell.", "The remaining notes are on the crystal's structure and ground state.", "Nearly all the compounds of At from which the hull is built are copies of like elements' compounds, so a missing competing phase is likelier than usual.", "Spin–orbit coupling, left out unless a result names it, is strong in At. In our r²SCAN tests it raised four astatides' formation energies by 0.2 eV per At atom, lowered KAtF₄'s by as much, and narrowed the astatides' gaps by up to 0.9 eV.", "Without spin–orbit coupling, the gap in r²SCAN+rVV10 of a halide of Tl or Pb is typically about 10% too narrow.", "With spin–orbit coupling a gap in r²SCAN+rVV10 is usually too narrow, so it needn't be nearer the real one than the gap without."], "caution": "Some of these results are doubtful; see the notes after them.", "structure": {"cell": {"a": 4.443, "c": 25.43}, "sites": [["Pb", "1a", 0, 0, 0], ["Pb", "1a", 0, 0, 0.2441], ["Pb", "1b", "1/3", "2/3", 0.4864], ["Pb", "1b", "1/3", "2/3", 0.7569], ["At", "1c", "2/3", "1/3", 0.5674], ["Br", "1a", 0, 0, 0.4219], ["Br", "1a", 0, 0, 0.6917], ["Br", "1b", "1/3", "2/3", 0.179], ["Br", "1b", "1/3", "2/3", 0.935], ["Br", "1c", "2/3", "1/3", 0.0644], ["Br", "1c", "2/3", "1/3", 0.3082], ["Br", "1c", "2/3", "1/3", 0.821]], "relaxed_in": "r²SCAN+rVV10", "starting_structure": "a guess, made by putting other elements into another crystal's structure, with its cell estimated from like compounds, by learned potentials and a fit to DFT's volumes"}, "values": {"refractive_index_at_long_wavelengths": 2.27, "electronic_permittivity": 5.16, "refractive_index_at_589_nm": 2.41, "refractive_index_at_589_nm_by_polarisation": {"across c": 2.44, "along c": 2.34}, "birefringence_at_long_wavelengths": 0.08, "birefringence_at_589_nm": 0.096, "abbe_number": 12, "onset_of_direct_absorption_at_1_per_μm_eV": 3.32, "onset_above_band_gap_eV": 0.61, "onset_of_direct_absorption_at_10_per_μm_eV": 3.85, "direct_absorption_at_589_nm_per_μm": 0, "efficiency_of_an_ideal_solar_cell_0.5_μm_thick_by_direct_absorption_percent": 3.7}, "ground_state": {"method": "r²SCAN+rVV10", "program": "dft", "energy_above_hull_meV_per_atom": 38, "magnetic_order": "none"}, "notes_on_the_results": {"notes": ["Spin–orbit coupling takes much of HSE06's gap, so this spectrum, which lacks it, may be far from the real one.", "Every transition is moved up by 0.43 eV, which makes the least direct gap 2.81 eV, as in HSE06. The band gap in HSE06 is 2.72 eV, and without phonons nothing is absorbed between the two.", "The transition across r²SCAN+rVV10's least direct gap, at a point near k = (0, 0.02, 0.02), is weak: its Kane energy 2|p|²/m is 0.24 eV, as a mean over polarisations (0.12 across c and 0.47 along c). The first transition at that point whose mean Kane energy is 1 eV or more lies 0.66 eV higher.", "Direct absorption that is under 1 per μm, but can still matter in a thick piece, begins at the least direct gap of 2.81 eV.", "Some polarisation reaches 1 per μm at 3.15 eV, and at 3.39 eV all of them do, a spread of 0.24 eV. By axis, it is first reached at 3.39 eV across c and 3.15 eV along c.", "Up to 10 eV, the mean ε₂, smoothed by 0.1 eV, has a peak of 12 at 5.5 eV.", "Sunlight (AM1.5G) offers 3.9 mA/cm² above the band gap of 2.72 eV, of which a film 500 nm thick on a mirror, with no reflection at its front, absorbs 1.7 by direct transitions. With only the radiative loss of a perfect absorber with that gap, a film's efficiency would be 3.7%.", "Spin–orbit coupling, which is left out, narrows the least direct gap by 1.46 eV, and may move the onsets by as much. The absorption at 589 nm could then be much stronger. The Abbe number would be lower, with the edge so near to blue light. A solar cell's efficiency could be far from this one.", "The remaining notes are on the crystal's structure and ground state.", "The crystal's relaxation moved far from the starting structure."]}, "run_times": {"this_property": ["HSE06 single point with band energies (12 atoms, 25 k-points, bands at 5 k-points): 64 s on 16 vCPUs (Intel Xeon).", "r²SCAN+rVV10 single point with independent-particle optics, 2 runs (12 atoms, 98 k-points): 79 s (1 k-point for the optics, 25 empty bands) and 17 min (74 empty bands, k·p interpolation between the k-points) on 4 vCPUs (Intel Xeon).", "Together these used 90 vCPU-minutes."]}}